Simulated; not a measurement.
{"formula": "W3(PO4)2(P2O7)3", "space_group": "P-3c1", "property": "relaxed structure and formation energy", "method": {"name": "r²SCAN+rVV10", "program": "dft", "known_error": "On layered crystals in our tests, it missed measured formation enthalpies by 0.08 eV per atom and volumes by 1.9% on average. Its competing phases and elements may have used any of our builds. Put on one zero, their energies agreed within 0.13 meV per atom in nine of ten, but about one magnetic run in fifty ended in another state."}, "notes": ["A learned potential took the relaxation's first steps, and DFT finished it. No distortion of lower symmetry was looked for, except any that an order of spins or orbitals brings, so the crystal may be unstable against one.", "The values with spin–orbit coupling rest on a further run, with no atom moved. All the others leave it out.", "The hull is built from a list of measured and predicted phases of these elements, in the same method. Most of those were relaxed by a learned potential and then loosely by DFT, which in a few left the potential's cell as it was.", "In our tests the cohesive energies of 22 transition metals missed by 0.4 eV per atom on average, and a compound carries its elements' errors in proportion.", "A label such as P1 counts that element's sites, in the structure's order.", "The formation energy is relative to bcc W, black P (measured enthalpies usually start from red P or else from white P, which lies higher) and O₂ molecules.", "Our list of phases has no other structure of this formula, so none was compared.", "The relaxed crystal is itself among the listed phases, one from the Materials Project.", "The gap in r²SCAN+rVV10 is typically 20 to 30% too narrow, by our tests.", "With spin–orbit coupling a gap in r²SCAN+rVV10 is usually too narrow, so it needn't be nearer the real one than the gap without."], "caution": "Some of these results are doubtful; see the notes after them.", "structure": {"cell": {"a": 9.771, "c": 12.986}, "sites": [["W", "6f", 0.4273, 0, 0.25], ["P", "4d", "1/3", "2/3", 0.1145], ["P", "12g", 0.0771, 0.3108, 0.8526], ["O", "4d", "1/3", "2/3", 0.0027], ["O", "6f", 0.7895, 0, 0.25], ["O", "12g", 0.0092, 0.2464, 0.5544], ["O", "12g", 0.0926, 0.4757, 0.8285], ["O", "12g", 0.0926, 0.3435, 0.3388], ["O", "12g", 0.1856, 0.5218, 0.1664]], "relaxed_in": "r²SCAN+rVV10", "before_relaxation": {"source": "a calculated one from the Materials Project", "space_group": "P-3c1", "cell": {"a": 9.935, "c": 13.813}, "sites": [["W", "6f", 0.4304, 0, 0.25], ["P", "4d", "1/3", "2/3", 0.1211], ["P", "12g", 0.0776, 0.3077, 0.8476], ["O", "4d", "1/3", "2/3", 0.0154], ["O", "6f", 0.7917, 0, 0.25], ["O", "12g", 0.0045, 0.2377, 0.5639], ["O", "12g", 0.0915, 0.4716, 0.8257], ["O", "12g", 0.0919, 0.3433, 0.3344], ["O", "12g", 0.1864, 0.5238, 0.1706]]}}, "values": {"formation_energy_eV_per_atom": -2.163, "energy_above_hull_meV_per_atom": 108, "cohesive_energy_eV_per_atom": 5.57, "band_gap_eV": 1.99, "gap_is_direct": true, "least_direct_gap_eV": 1.99, "density_g_per_cm3": 3.91, "volume_Å3_per_atom": 13.42, "magnetic_order": "none", "formation_energy_with_spin_orbit_eV_per_atom": -2.159, "band_gap_with_spin_orbit_eV": 1.87, "least_direct_gap_with_spin_orbit_eV": 1.87, "dimensions_of_bonding": 2, "is_polar": false, "nearest_neighbours_Å": {"P–O": 1.44, "W–O": 1.89}, "neighbours": {"W": "6 O (2 at 1.89, 2 at 1.90 and 2 at 1.91 Å) [WO₆ octahedron, angles 85 to 95°]", "P1 and P2": "4 O at 1.44 to 1.60 Å", "O1 and O3": "1 P at 1.44 to 1.45 Å", "O2": "2 P at 1.60 Å (136° apart)", "O4, O5 and O6": "1 P at 1.57 to 1.58 Å and 1 W at 1.89 to 1.91 Å (P–O–W 142 to 154°)"}, "lowest_mixture_of_other_formulas": [{"formula": "WO(P2O7)", "space_group": "C2/m", "share_of_atoms": 0.825, "formation_energy_eV_per_atom": -2.294, "structure_is_from": "the Materials Project"}, {"formula": "P2O5", "space_group": "Pnma", "share_of_atoms": 0.175, "formation_energy_eV_per_atom": -2.163, "structure_is_from": "the Materials Project"}], "energy_above_that_mixture_meV_per_atom": 108}, "notes_on_the_results": {"notes": ["Through its 6 O, W shares corners with 6 P. Through its 4 O, P1 shares corners with 3 W. Through its 4 O, P2 shares corners with 2 W and 1 P (P–O–P 136°).", "The strongest bonds, judged by their lengths, form layers, and the shortest contact between those is O–O at 2.76 Å.", "No moments survive from a start with parallel spins.", "The band gap is direct, at Γ.", "Its band edges weren't searched for again with spin–orbit coupling, so its gap with that may be too wide."]}, "run_times": {"relaxation_and_ground_state": ["The learned potential PET-MAD, first guess at the structure, which DFT may not use (80 atoms): 13 s on 4 vCPUs (Intel Xeon).", "r²SCAN+rVV10 single point, 2 runs (80 atoms): 5 s (9 k-points) and 28 s (18 k-points, spin-polarised) on 16 vCPUs.", "r²SCAN+rVV10 relaxation, 2 runs (80 atoms): 22 s (36 k-points, 2 steps) and 60 s (18 k-points, 10 steps) on 16 vCPUs (Intel Xeon).", "r²SCAN+rVV10 single point with band energies, 2 runs (80 atoms, 18 k-points): 13 s (bands at 14 k-points) and 29 s (bands at 15 k-points) on 16 vCPUs.", "r²SCAN+rVV10+SOC single point with band energies (80 atoms, 9 k-points, bands at 7 k-points): 64 s on 16 vCPUs (Intel Xeon).", "Together these used 60 vCPU-minutes."]}}